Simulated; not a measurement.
{"formula": "HfTi3In2C2", "space_group": "P3m1", "property": "plasma frequency and Fermi velocity", "method": {"name": "r²SCAN", "program": "The DFT code and BoltzTraP2 26.3.1", "known_error": "In our tests on 28 metals, its plasma frequencies missed the measured ones by 13% in the median and were mostly too high, most of all in the magnets Fe and FeSn, at 1.7 and 2.6 times the measured."}, "notes": ["BoltzTraP2 interpolated the bands from 1365 irreducible k-points. The sums over the Fermi surface are at 300 K, without spin–orbit coupling. The plasma frequency is Drude's, unscreened. All electrons are taken to have one mean free path λ, which isn't calculated. Correlations that make electrons heavier are left out."], "values": {"plasma_frequency_eV": 3.69, "rms_fermi_velocity_1e5_m_per_s": 5.51, "resistivity_times_mean_free_path_1e-16_ohm_m2": 20.3, "lowest_plasma_frequency_eV": 1.73, "highest_plasma_frequency_eV": 4.35, "resistivity_times_mean_free_path_along_best_axis_1e-16_ohm_m2": 14.7, "resistivity_times_mean_free_path_along_worst_axis_1e-16_ohm_m2": 84.7}, "structure": {"cell": {"a": 3.183, "c": 14.304}, "sites": [["Hf", "1a", 0, 0, 0], ["Ti", "1a", 0, 0, 0.3452], ["Ti", "1b", "1/3", "2/3", 0.4985], ["Ti", "1b", "1/3", "2/3", 0.8356], ["In", "1a", 0, 0, 0.667], ["In", "1b", "1/3", "2/3", 0.1775], ["C", "1c", "2/3", "1/3", 0.4216], ["C", "1c", "2/3", "1/3", 0.9111]], "relaxed_in": "r²SCAN", "starting_structure": "a calculated one from the Open Quantum Materials Database"}, "ground_state": {"method": "r²SCAN", "program": "dft", "energy_above_hull_meV_per_atom": 18, "magnetic_order": "none"}, "notes_on_the_results": {"notes": ["The plasma frequency is 4.35 eV in the ab plane and 1.73 along c, with a root mean square of 3.69. On their own k-mesh, these sums have 0.27 states per eV and atom at the Fermi level.", "The resistivity times λ is 14.7 × 10⁻¹⁶ Ω m² in the ab plane and 84.7 along c, with a harmonic mean of 20.3."]}, "run_times": {"this_property": ["r²SCAN single point with band energies (8 atoms, 432 k-points, bands at 100 k-points): 24 s on 4 vCPUs (AMD EPYC).", "r²SCAN single point with band energies, 6 runs (8 atoms, 432 k-points): from 11 s (bands at 181 k-points) to 32 s (bands at 1,365 k-points) on 16 vCPUs, summing to 1.8 min.", "BoltzTraP2, band interpolation and Boltzmann transport, 4 runs (8 atoms, 5 bands): from 7 s (181 irreducible k-points) to 17 s (1,365 irreducible k-points) on 4 vCPUs (AMD EPYC), summing to 40 s.", "Together these used 33 vCPU-minutes."]}}